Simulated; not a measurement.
{"property": "capture of carriers at a defect's level", "host": "monoclinic ZrO₂", "formula": "ZrO2", "space_group": "P2_1/c", "defect": "Te on a site of O", "symbol": "Te_O", "level": "(+6/+5)", "lies_on": "site 1 of O's 2 kinds (4 Zr at a mean 2.21 Å in the crystal)", "series": ["Capture at the levels of Te_O in monoclinic ZrO₂", "Capture at the (+6/+5) level of Te_O in monoclinic ZrO₂, alone and with a neighbouring defect", "Capture at the (+6/+5) level of defects on a site of O in monoclinic ZrO₂", "Capture at the (+6/+5) level of Te on an anion's site, in several hosts"], "method": "Every value is calculated by DFT, and not measured, in our plane-wave PAW DFT code. Each is under its method's name: the screened hybrid HSE06; DD-r²SCAN, which is r²SCAN with a share of 1/ε∞ = 0.206 of unscreened exact exchange; the middle-range hybrid HISS; or plain r²SCAN, whose gap is too narrow. The cell has 144 sites, on r²SCAN's lattice, with one mean-value k-point and smooth cutoffs centred on 510 eV (HSE06 and HISS) and 540 eV (DD-r²SCAN and r²SCAN). Each charge's start came from a search of many sites, shapes and spins in r²SCAN and HSE06. HSE06 relaxed those starts. To find two states that a downhill path joins, one charge's structure is then given the other charge and relaxed. Each method relaxed both states at those spins, and followed each along the line through the minima, with closed shells kept unpolarised. Lower electronic states were searched for at both minima's structures, and not at the other points. The points take a looser SCF tolerance than the default, which moved a test's energy by under 0.2 meV. Where the carrier leaves its orbital on the defect, the difference of the two curves is extended as a straight line. Levels have Kumagai and Oba's correction (Phys. Rev. B 89, 195205), and count from that method's own band edges. The ions beyond the cell are added, as a second vibration that a point charge displaces, to the relaxation energies, Huang–Rhys factors, light, barriers and cross-sections. Cross-sections follow Alkauskas, Yan and Van de Walle (Phys. Rev. B 90, 075202), on each method's anharmonic curves. All take HSE06's electron–phonon coupling with the bands within 26 meV of the edge, uncorrected for the cell's charge, and a point charge's Sommerfeld factor at HSE06's harmonic mean mass. That analysis is by our own code. There is no spin–orbit coupling, dispersion term, vibrational entropy or narrowing of the gap by vibrations.", "lab_check": {"result": "This kind missed most of the marks that were set before it was compared with measurements. Only its levels passed. The figures are HSE06's, mostly for Si, Ge and GaN, and no gate oxide or silicon nitride was checked.", "levels": "Passed in HSE06 and DD-r²SCAN, and missed in the other two. 55 of 57 were found, and missed by 0.13 eV on average (10% of the gap), and by up to 0.67. DD-r²SCAN's missed by 0.13, HISS's by 0.18 and r²SCAN's by 0.28. Differences within a host missed by 0.14 eV, which is 90% of their mean size, though those over 0.2 eV had the right sign in 93% of pairs. The only three in oxides (Ga₂O₃ and ZnO) were all about 0.4 eV too shallow (34 to 71% of their depth). HSE06's gaps of GaN and AlN are 8% too narrow, and the other hybrids' 5 to 16% too wide. Oxides' gaps may be further off.", "relaxation_energies": "Missed. 20 were too large by 0.17 eV on average (53% of the measured mean), as an offset and not a factor, and the other hybrids' were larger still. In GaN about 0.07 eV of that comes from how the measured ones are defined. Changes within a host were good to 28%, and those over 0.1 eV had the right sign in 96% of pairs. Ten phonon energies were 37% too low, largely as they leave out the ions beyond the cell.", "light": "Missed. All 16 energies were too low, by 0.45 eV on average (17%; DD-r²SCAN's missed by 12% and HISS's by 11%) and by up to 1.3 in ZnO, though changes over 0.2 eV within a host all had the right sign. Ten widths in GaN were within 11% on average, but their order was unreliable.", "cross_sections": "Missed badly. 30 of 44 got a value. The 16 that release under three times their relaxation energy were off by a median factor of 10, and by up to 10⁵. The other 14 were off by a median factor of about 6,000, and by up to 10¹⁰ or more, nearly all too low, as were all 7 at attractive centres.", "barriers": "Missed. The cross-sections' own had a value for only 11, which missed by 0.02 eV on average, or as much as their size. Of the 16 classical barriers on the curves, 8 were under 0.1 eV, and the rest were 0.12 to 2.3 eV. So a high barrier or a small cross-section here doesn't show that the real capture is slow."}, "known_error": "A random sample, of 69 levels of 25 defects, was repeated in HSE06 in a cell about twice as large, at one k-point. In gaps over 2 eV the levels moved by 0.3% of the gap on average, the relaxation energies by 1.5% of their mean and the barriers by 5% of theirs. In narrower gaps those were 1.3%, 7% and 27%, the last mostly in a few cases. Cross-sections typically moved under twofold, but at worst by over 10⁵ (in Ge). By the later, fuller set of those repeats, about one in nine distances between the minima, and one in seven Huang–Rhys factors, moved by 10% or more. Searching 26 crossings in all coordinates changed their barriers by about 20% of their mean, and lowered 5 by over 0.1 eV. In a small cell, VASP's HSE06 repeated 172 sums of the two relaxation energies to 0.3% of their mean in the wider gaps, and to 0.5% in the narrower. In one more it ended in another electronic state, and was 55% higher. A barrier that rests on an extended curve is rough. Searching 47 defects again, with three times the random moves, found a state that was over 0.1 eV lower at 5 of their 154 stable charges (3%), all in oxides.", "definitions": "Q is the mass-weighted distance along the straight line from the higher charge's minimum (x = 0) to the lower's (x = 1). A charge's relaxation energy is its energy at the other's structure above its own minimum. Its phonon energy is from the cell's curvature along Q about that minimum, and its Huang–Rhys factor counts the phonons in its relaxation. A barrier on the curves is the least classical energy at which the two states meet, with the carrier at its band's edge. Tunnelling or a crossing off the line can make a real activation energy far lower, and a repulsive centre's field adds to it. Marcus's is (released − λ)²/4λ, for the mean relaxation energy λ, where the two are within twofold. A capture is inverted if it releases more than the final charge's relaxation energy. Light's energies are vertical ones, between the level and that band's edge. They're given where they lie in the gap and both charges keep the carrier on the defect, and don't show that it glows. A width is at half height, for a Gaussian. It takes one vibration along the line for all those in the cell, and so is narrower than they would give wherever soft and stiff ones both take part. A cross-section is for direct capture by many phonons alone, into one final structure, and is the coefficient over √(3kT/m), with the density-of-states mass. It leaves out capture through excited or hydrogen-like states, other vibrations, Auger capture and light, so a real one can be far larger. The carrier is taken to be in its band, though many oxides trap holes by themselves. A host's atom between the sites, with an empty site beside it, has sometimes just swung aside by about 1 Å, with its bonds whole. A small v is a vacancy.", "notes_with_values_in_HSE06_unless_they_name_another_method": ["In this host HSE06 traps a hole with no defect, about 0.18 eV from its band's edge. So a defect binds one only by as much as its level is deeper than that.", "Some of these results are doubtful; see the notes after them."], "band_gap_eV": {"HSE06": 5.29, "DD-r²SCAN": 6.01, "HISS": 6.14, "r²SCAN": 4.15}, "level_above_valence_band_eV": {"HSE06": 1.5, "DD-r²SCAN": 1.78, "HISS": 2.23, "r²SCAN": 0.92}, "distance_between_the_minima_u½Å": {"HSE06": 5.9, "DD-r²SCAN": 5.99, "HISS": 5.99, "r²SCAN": 6.04}, "longest_move_of_an_atom_Å": {"HSE06": 1.04, "DD-r²SCAN": 1.04, "HISS": 1.09, "r²SCAN": 0.95}, "part_of_each_relaxation_energy_from_ions_beyond_the_cell_eV": 0.27, "states": [{"charge": 6, "net_spin_μB": 0, "structure_in_HSE06": "One Zr lies between the sites, with 6 O at 1.93 to 2.36 Å and 1 Te at 3.27 Å. One Zr lies between the sites, with 6 O at 1.99 to 2.26 Å and 1 Te at 3.04 Å. One Te lies between the sites, with 4 O at 1.87 to 2.03 Å and 3 Zr at 3.04 to 3.24 Å. A 4-fold site of O is empty, 3.43 Å from the Zr, 3.38 Å from the Zr and 1.14 Å from the Te. A 7-fold site of Zr is empty, 4.77 Å from the Zr, 1.52 Å from the Zr and 1.60 Å from the Te. A 7-fold site of Zr is empty, 1.35 Å from the Zr, 4.92 Å from the Zr and 2.00 Å from the Te. Of the host's other atoms, these have drawn apart: Zr–O from 2.15 to 2.88 Å, O–Zr from 2.17 to 3.20 Å and Zr–O from 2.07 to 2.90 Å.", "relaxation_energy_eV": {"HSE06": 1.7, "DD-r²SCAN": 1.79, "HISS": 2.01, "r²SCAN": 1.38}, "phonon_energy_meV": {"HSE06": 58, "DD-r²SCAN": 59, "HISS": 63, "r²SCAN": 50}, "Huang_Rhys_factor": {"HSE06": 28.0, "DD-r²SCAN": 29.0, "HISS": 31.0, "r²SCAN": 25.0}}, {"charge": 5, "net_spin_μB": 1, "structure_in_HSE06": "One Zr lies between the sites, with 6 O at 1.98 to 2.31 Å. One Zr lies between the sites, with 6 O at 2.00 to 2.27 Å and 1 Te at 2.95 Å. One Te lies between the sites, with 3 O at 1.87 to 2.05 Å and 3 Zr at 2.95 to 3.24 Å. A 4-fold site of O is empty, 3.47 Å from the Zr, 3.41 Å from the Zr and 1.17 Å from the Te. A 7-fold site of Zr is empty, 4.83 Å from the Zr, 1.54 Å from the Zr and 1.49 Å from the Te. A 7-fold site of Zr is empty, 1.41 Å from the Zr, 4.94 Å from the Zr and 2.08 Å from the Te. Of the host's other atoms, these have drawn apart: Zr–O from 2.07 to 2.75 Å.", "relaxation_energy_eV": {"HSE06": 2.15, "DD-r²SCAN": 2.23, "HISS": 2.34, "r²SCAN": 2.02}, "phonon_energy_meV": {"HSE06": 37, "DD-r²SCAN": 37, "HISS": 39, "r²SCAN": 33}, "Huang_Rhys_factor": {"HSE06": 54.0, "DD-r²SCAN": 56.0, "HISS": 56.0, "r²SCAN": 56.0}}], "electron_capture": {"reaction": "Te_O(+6) + e⁻ → Te_O(+5)", "centre": "attractive", "energy_released_eV": {"HSE06": 3.79, "DD-r²SCAN": 4.23, "HISS": 3.9, "r²SCAN": 3.23}, "barrier_on_the_curves_eV": {"DD-r²SCAN": "not found, as too few points count"}, "Marcus's_barrier_eV": {"HSE06": 0.45, "DD-r²SCAN": 0.61, "HISS": 0.34, "r²SCAN": 0.34}, "emitted_light_eV": {"HSE06": 1.64, "DD-r²SCAN": 2.0, "HISS": 1.56, "r²SCAN": 1.21}, "its_width_at_0_K_eV": {"HSE06": 0.43, "DD-r²SCAN": 0.43, "HISS": 0.44, "r²SCAN": 0.42}, "absorbed_light_that_frees_the_carrier_eV": {"HISS": 5.91}, "doubts_on_the_cross_section": "An attractive centre often captures much faster through its hydrogen-like states.", "direct_multiphonon_cross_section_at_300_K_cm²": {"HSE06": 1.1e-22, "HISS": 8.1e-22, "r²SCAN": 2.7e-19}, "its_range_among_the_hybrids_in_decades": 0.9, "in_HSE06": {"coupling_eV_per_u½Å": 0.0034, "coupling_taken_at": "Te_O(+5)", "Sommerfeld_factor_at_300_K": 58.0, "coefficient_at_300_K_cm³_per_s": 7.1e-16, "cross_section_cm²": {"150 K": 1e-22, "450 K": 2.7e-22}, "its_activation_energy_near_300_K_eV": 0.03}}, "hole_capture": {"reaction": "Te_O(+5) + h⁺ → Te_O(+6)", "centre": "repulsive", "energy_released_eV": {"HSE06": 1.5, "DD-r²SCAN": 1.78, "HISS": 2.23, "r²SCAN": 0.92}, "barrier_on_the_curves_eV": {"HSE06": 0.02, "DD-r²SCAN": 0.0, "HISS": 0.03}, "Marcus's_barrier_eV": {"HSE06": 0.02, "DD-r²SCAN": 0.01, "HISS": 0.0, "r²SCAN": 0.09}, "emitted_light_eV": {"HISS": 0.22}, "absorbed_light_that_frees_the_carrier_eV": {"HSE06": 3.65, "DD-r²SCAN": 4.01, "HISS": 4.57, "r²SCAN": 2.95}, "doubts_on_the_cross_section": "A point charge overstates the repulsion of so heavy or weakly screened a carrier.", "direct_multiphonon_cross_section_at_300_K_cm²": {"HSE06": 2.3e-23, "DD-r²SCAN": 3.5e-23, "HISS": 1.4e-23, "r²SCAN": "under 1e-24"}, "its_range_among_the_hybrids_in_decades": 0.4, "in_HSE06": {"coupling_eV_per_u½Å": 0.026, "coupling_taken_at": "Te_O(+6)", "Sommerfeld_factor_at_300_K": 2.6e-10, "coefficient_at_300_K_cm³_per_s": 1.5e-16, "cross_section_cm²": {"150 K": "under 1e-24", "450 K": 4.8e-22}, "its_activation_energy_near_300_K_eV": 0.21}}, "agreement_between_methods": {"the_level_lies": {"in the gap's lower half": "HSE06, DD-r²SCAN, HISS and r²SCAN"}, "the_lower_barrier_on_the_curves_is": {"the hole's": "HSE06, HISS and r²SCAN"}, "the_electron's_capture_is": {"inverted": "HSE06, DD-r²SCAN, HISS and r²SCAN"}, "the_hole's_capture_is": {"not inverted": "HSE06, DD-r²SCAN and r²SCAN", "inverted": "HISS"}, "range_of_λ_among_the_hybrids_as_percent_of_its_mean": 12}, "atoms_in_HSE06": {"orbital_that_takes_the_carrier": "By Löwdin's projections at x = 0.44 and one k-point, which can make like atoms differ, it has 43% on Te1 (mostly p), 15% on O1 (mostly p), 8% on Zr2 (mostly d) and 5% on O2 (mostly p), and 2% on the half of the atoms that is furthest from the defect.", "bonds_and_near_distances_that_change_most_Å_from_+6_to_+5": ["O1–Te1 1.930 → 3.087", "O1–Zr4 3.202 → 2.198", "Zr6–O1 2.882 → 2.207", "O2–Zr1 2.952 → 3.117", "Zr5–O2 2.897 → 2.754", "Zr1–Te1 3.270 → 3.412"], "columns": "atom | place at x = 0, in Å from the defect's middle | move to x = 1, in Å | moments at x = 0 and 1, in μB | Bader charges likewise", "nearest_atoms": ["Te1 | 0.30 -0.05 0.12 | 0.01 -0.02 -0.13 | 0.00 0.46 | 2.39 1.78", "Zr1 | -2.26 -0.30 2.14 | 0.01 0.03 0.10 | 0.00 0.01 | 2.67 2.66", "Zr2 | 2.05 -0.20 -2.35 | 0.00 -0.01 -0.02 | 0.00 0.07 | 2.61 2.59", "O2 | -1.45 0.65 -0.54 | -0.04 -0.06 -0.12 | 0.00 0.09 | -1.30 -1.28", "O3 | -0.48 -1.75 0.14 | 0.04 -0.04 -0.09 | 0.00 0.06 | -1.29 -1.26", "O4 | -3.29 -1.14 0.74 | 0.03 0.02 0.02 | 0.00 0.00 | -1.30 -1.32", "O5 | -2.64 1.64 1.90 | -0.02 -0.02 -0.10 | 0.00 0.00 | -1.30 -1.30", "O6 | 3.04 0.59 -0.81 | -0.04 0.02 0.00 | 0.00 0.02 | -1.33 -1.33", "O7 | 2.42 -2.08 -1.79 | 0.00 -0.01 -0.01 | 0.00 0.01 | -1.30 -1.30", "O8 | 1.79 -1.03 1.10 | 0.00 -0.02 -0.09 | 0.00 0.06 | -1.32 -1.30", "O9 | 0.55 1.16 -2.61 | 0.00 0.00 -0.01 | 0.00 0.03 | -1.38 -1.37", "O10 | -0.76 -1.56 2.74 | 0.01 -0.03 -0.10 | 0.00 0.00 | -1.37 -1.37", "O11 | 3.23 1.30 -3.31 | 0.01 0.00 0.00 | 0.00 0.00 | -1.36 -1.36", "Zr3 | 0.90 2.75 1.63 | -0.09 -0.10 0.04 | 0.00 0.03 | 2.69 2.69", "Zr4 | -2.05 2.39 3.82 | 0.17 -0.08 -0.04 | 0.00 0.00 | 2.71 2.73", "Zr5 | -4.02 -0.54 -1.15 | 0.05 0.02 0.02 | 0.00 0.00 | 2.75 2.75", "Zr6 | 0.49 -0.60 4.28 | -0.06 0.11 -0.08 | 0.00 0.00 | 2.72 2.74", "O12 | -0.73 1.12 5.22 | -0.05 0.02 0.18 | 0.00 0.00 | -1.41 -1.37"]}, "curves_in_HSE06": {"columns": "x | Q in u½Å | the cell's energy in eV above its own minimum, of Te_O(+6) | of Te_O(+5). Brackets mark a point that the curve leaves out, as one charge's electrons are changing their state there or before it, and a dash one that wasn't obtained.", "points": ["-0.32 | -1.88 | 2.670 | (5.211)", "-0.26 | -1.51 | 1.456 | 3.926", "-0.18 | -1.09 | 0.632 | 2.980", "-0.13 | -0.79 | 0.293 | 2.534", "0.00 | 0.00 | 0.000 | 1.881", "0.11 | 0.66 | 0.111 | 1.604", "0.22 | 1.31 | 0.341 | 1.377", "0.33 | 1.97 | 0.591 | 1.145", "0.44 | 2.62 | 0.809 | 0.903", "0.56 | 3.28 | 0.978 | 0.658", "0.67 | 3.93 | 1.099 | 0.422", "0.78 | 4.59 | 1.191 | 0.214", "0.89 | 5.25 | 1.286 | 0.061", "1.00 | 5.90 | 1.427 | 0.000", "1.17 | 6.93 | 1.872 | 0.206", "1.29 | 7.61 | 2.422 | 0.639", "1.41 | 8.31 | 3.314 | 1.437", "1.52 | 8.99 | 4.583 | 2.636"]}, "host_crystal": {"primitive_cell_Å": ["5.1534 0.0000 -0.0098", "0.0000 5.2249 0.0000", "-0.8617 0.0000 5.2606"], "supercell_matrix": [[-1, -2, -1], [1, -2, 1], [-2, 1, 1]], "nearest_image_Å": 12.5, "means_over_directions_in_r²SCAN": {"optical_permittivity": 4.86, "static_permittivity": 20.1, "mean_longitudinal_optical_phonon_meV": 87}, "masses_of_one_band_and_valley_in_HSE06": {"electron": {"density_of_states": 3.1, "harmonic_mean": 1.4}, "hole": {"density_of_states": 3.3, "harmonic_mean": 2.6}}}, "notes_on_the_results": {"notes_with_values_in_HSE06_unless_they_name_another_method": ["In Te_O(+6), Te has left its site.", "In Te_O(+5), Te has left its site.", "Te_O(+5) is never the lowest charge (a negative U), by at least 0.23 eV: +6 and +4 are equal at 1.27 eV from the valence band's edge.", "In HSE06, DD-r²SCAN, HISS and r²SCAN the charge correction of Te_O(+6) is large or fits poorly, so the level is less sure.", "In HSE06, DD-r²SCAN, HISS and r²SCAN the charge correction of Te_O(+5) is large or fits poorly, so the level is less sure.", "In HSE06, DD-r²SCAN, HISS and r²SCAN an atom moves by over 0.6 Å, so one straight vibration describes the change only roughly."]}, "run_times": ["HSE06 relaxation and search for lower electronic states in our DFT code, 3 runs (144 atoms): 29 to 42 s each on one H200.", "HSE06 in our DFT code: both charges' relaxations, the points of both curves, and the searches for lower electronic states (144 atoms): 228 s on one H200.", "HSE06 relaxation of the perfect supercell, and band edges in the primitive cell, in our DFT code (144 atoms): 16 s on one H200.", "HSE06 electron–phonon couplings with the band edges in our DFT code (144 atoms): 129 s on one H200.", "DD-r²SCAN in our DFT code: both charges' relaxations, the points of both curves, and the searches for lower electronic states (144 atoms): 293 s on one H200.", "DD-r²SCAN relaxation of the perfect supercell, and band edges in the primitive cell, in our DFT code (144 atoms): 24 s on one H200.", "HISS in our DFT code: both charges' relaxations, the points of both curves, and the searches for lower electronic states (144 atoms): 327 s on one H200.", "HISS relaxation of the perfect supercell, and band edges in the primitive cell, in our DFT code (144 atoms): 33 s on one H200.", "r²SCAN in our DFT code: both charges' relaxations, the points of both curves, and the searches for lower electronic states (144 atoms): 802 s on 32 vCPUs (AMD EPYC).", "r²SCAN relaxation of the perfect supercell, and band edges in the primitive cell, in our DFT code (144 atoms): 12 s on 32 vCPUs (AMD EPYC)."]}